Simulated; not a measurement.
{"formula": "Cu6AlO8Cl", "space_group": "R-3m", "property": "Bader charges", "method": {"name": "r²SCAN, with Bader's analysis of the density", "program": "our DFT code", "known_error": "In our tests on over 100 crystals, our DFT code's and VASP's mean charges of an element differed by 0.01 e in the median, and by about 0.3 e at most, in perchlorates, where our DFT code's match a calculation with all the electrons."}, "notes": ["Sites are numbered by element in the order of the structure's list, and are given only where an element's atoms differ by 0.05 e or more.", "A Bader charge is not an oxidation state: in a salt it's usually smaller, and in an alloy it also counts how the atoms share the space.", "Our own script averages the atoms' charges, and gives any maximum of the density on a bond between two like atoms of a non-metal or metalloid to those atoms.", "Electrons between the atoms, as in an electride, count as an atom's unless the density has a maximum there.", "The remaining notes are on the crystal's structure and ground state.", "Without a U, r²SCAN can turn an insulating oxide or halide with moments into a metal.", "r²SCAN can give a metal moments that are too large, or that the real one lacks, and can choose the wrong order."], "caution": "The crystal's structure or ground state is in some doubt; see the notes after the results.", "structure": {"cell": {"a": 6.163, "c": 16.261}, "sites": [["Cu", "9d", 0.5, 0, 0.5], ["Cu", "9e", 0.5, 0, 0], ["Al", "3a", 0, 0, 0], ["Cl", "3b", 0, 0, 0.5], ["O", "6c", 0, 0, 0.153], ["O", "18h", 0.1618, 0.8382, 0.7177]], "relaxed_in": "r²SCAN", "starting_structure": "a calculated one, made by putting other elements into a structure from the Materials Project or the Crystallography Open Database and relaxing it with the learned potential PET-OMat"}, "values": {"mean_charges_e": {"Cu": 1.22, "Al": 2.57, "Cl": -0.76, "O": -1.14}, "charges_of_unlike_sites_e": {"Cu1": 1.27, "Cu2": 1.16, "O1": -1.03, "O2": -1.18}, "mean_basin_volumes_Å3": {"Cu": 10.1, "Al": 3.7, "Cl": 26.5, "O": 11.0}}, "ground_state": {"method": "r²SCAN", "program": "our DFT code", "energy_above_hull_meV_per_atom": 27, "magnetic_order": "ferromagnetic", "kind_of_order_is_decided_in_this_method": false}, "notes_on_the_results": {"notes": ["The remaining notes are on the crystal's structure and ground state.", "The crystal's relaxation began in space group Fm-3m with 16 atoms in the primitive cell, and didn't keep that symmetry.", "The magnetic order is undecided, since the lowest states are too close to rank with confidence."]}, "run_times": {"this_property": ["Our DFT code, r²SCAN single point with Bader charges (32 atoms, 256 k-points, spin-polarised): 4.7 min on 16 vCPUs (Intel Xeon)."]}}